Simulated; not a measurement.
{"formula": "LaCo3Cu2", "space_group": "P6/mmm", "property": "magnetic moments under pressure", "method": {"name": "r²SCAN, from cells of slightly less and more volume with the shape and atoms relaxed, at 0 K", "program": "dft", "known_error": "In our tests of r²SCAN on three strongly magnetic metals, the net moment's fall with pressure was within 12% of the measured one in two of them, but three times too small in YFe₂, and in 29 crystals whose d ln m/d ln V was 1 or more, another meta-GGA found no magnetic order in half, and typically differed by a factor of two in the rest."}, "notes": ["The remaining notes are on the crystal's structure and ground state.", "r²SCAN puts the magnetic metals Cr, Fe and Co too low in energy beside many of their compounds, so one that has been made can seem unstable, most of all where that element is among its competing phases.", "r²SCAN can give a metal moments that are too large, or that the real one lacks, and can choose the wrong order."], "values": {"log_moment_slope_with_log_volume": 0.73, "hydrostatic_bulk_modulus_GPa": 114}, "structure": {"cell": {"a": 5.004, "c": 4.129}, "sites": [["La", "1a", 0, 0, 0], ["Co", "3g", 0.5, 0, 0.5], ["Cu", "2c", "1/3", "2/3", 0]], "relaxed_in": "r²SCAN", "starting_structure": "a calculated one from the Alexandria database"}, "ground_state": {"method": "r²SCAN", "program": "dft", "energy_above_hull_meV_per_atom": 58, "magnetic_order": "antiferromagnetic"}, "notes_on_the_results": {"notes": ["With 2% less and more volume (steps of 0.02 in ln V), and the shape and atoms relaxed, in the same magnetic order, the pressure changes by +2.39 and −2.16 GPa, which is a bulk modulus of 114 GPa. Each 1% of volume changes a by 0.30% and c by 0.39%.", "The integral of the spin density's size, which is 1.02 μB per atom, changes by −1.48% when squeezed and by +1.44% when stretched, so d ln m/d ln V is 0.73."]}, "run_times": {"this_property": ["r²SCAN relaxation in a fixed cell, 5 runs (12 atoms, 600 k-points, spin-polarised, 1 step): 15 to 45 s each on 16 vCPUs, summing to 2.2 min."]}}